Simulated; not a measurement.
{"formula": "Eu3MnO6", "space_group": "R-3", "property": "relaxed structure and formation energy", "method": {"name": "r²SCAN+U (U = 1.7 eV on Mn)", "program": "dft", "known_error": "On oxides and halides with a U in our tests, it missed measured formation enthalpies by 0.03 eV per atom and volumes by 1% on average. Its competing phases and elements may have used any of our builds. Put on one zero, their energies agreed within 0.13 meV per atom in nine of ten, but about one magnetic run in fifty ended in another state."}, "notes": ["A learned potential took the relaxation's first steps, and DFT finished it. No distortion of lower symmetry was looked for, except any that an order of spins or orbitals brings, so the crystal may be unstable against one.", "The hull is built from a list of measured and predicted phases of these elements, in the same method. Most of those were relaxed by a learned potential and then loosely by DFT, which in a few left the potential's cell as it was.", "The energies of the metals with a U, and of O₂, F₂ and Cl₂, each have a shift that is fitted to measured formation enthalpies.", "A label such as Mn1 counts that element's sites, in the structure's order.", "The formation energy is relative to distorted bcc Eu (antiferromagnetic in r²SCAN), Mn's fitted energy and O₂'s fitted energy.", "Our list of phases has no other structure of this formula, so none was compared.", "r²SCAN can make the volume of a compound of divalent Eu 5% too small. It also binds trivalent Eu too weakly, by about 0.6 eV for each Eu atom beyond its usual error, in our test against measurement.", "r²SCAN+U can choose the wrong magnetic order, or give one to a crystal that really has none."], "caution": "Some of these results are doubtful; see the notes after them.", "values": {"formation_energy_eV_per_atom": -2.918, "energy_above_hull_meV_per_atom": 57, "band_gap_eV": 0.0, "states_at_fermi_level_per_eV_per_atom": 0.83, "unenhanced_sommerfeld_coefficient_mJ_per_K2_per_mol_of_atoms": 1.94, "density_g_per_cm3": 7.1, "volume_Å3_per_atom": 14.18, "magnetic_order": "ferrimagnetic", "kind_of_order_is_decided_in_this_method": false, "net_moment_μB_per_formula_unit": 19.0, "dimensions_of_bonding": 3, "is_polar": false, "nearest_neighbours_Å": {"Mn–O": 1.93, "Eu–O": 2.32}, "neighbours": {"Eu": "6 O at 2.32 to 2.43 Å", "Mn1": "6 O at 1.93 Å [MnO₆ octahedron]", "Mn2": "6 O at 1.97 Å [MnO₆ octahedron, angles 85 to 95°]", "O1": "1 Mn at 1.93 Å and 3 Eu (1 at 2.34, 1 at 2.36 and 1 at 2.37 Å)", "O2": "1 Mn at 1.97 Å and 3 Eu (1 at 2.32, 1 at 2.38 and 1 at 2.43 Å)"}, "shortest_distances_of_other_pairs_Å": {"Eu–Mn": 3.22, "Eu–Eu": 3.48}, "lowest_mixture_of_other_formulas": [{"formula": "Eu2O3", "space_group": "Ia-3", "share_of_atoms": 0.5, "formation_energy_eV_per_atom": -3.226}, {"formula": "EuMnO3", "space_group": "Pnma", "share_of_atoms": 0.5, "formation_energy_eV_per_atom": -2.725, "structure_is_from": "the Materials Project"}], "energy_above_that_mixture_meV_per_atom": 57}, "structure": {"cell": {"a": 9.528, "c": 10.825}, "sites": [["Eu", "18f", 0.0424, 0.2687, 0.2004], ["Mn", "3a", 0, 0, 0], ["Mn", "3b", 0, 0, 0.5], ["O", "18f", 0.0272, 0.1773, 0.8971], ["O", "18f", 0.0299, 0.1885, 0.4043]], "relaxed_in": "r²SCAN+U (U = 1.7 eV on Mn)", "before_relaxation": {"source": "a guess, made by putting other elements into another crystal's structure, and relaxing or resizing it with learned potentials", "space_group": "R-3", "cell": {"a": 9.462, "c": 10.932}, "sites": [["Eu", "18f", 0.0422, 0.2681, 0.2024], ["Mn", "3a", 0, 0, 0], ["Mn", "3b", 0, 0, 0.5], ["O", "18f", 0.0275, 0.1775, 0.8969], ["O", "18f", 0.0284, 0.1881, 0.4052]]}}, "notes_on_the_results": {"notes": ["The states at the Fermi level are averaged over about 0.1 eV. Its bands overlap so little that this average may be what gives it most of them, so they and the Sommerfeld coefficient are only rough.", "Through its 6 O, Eu shares edges with 4 Eu and 2 Mn, and corners with 4 Eu (Eu–O–Eu 111 to 123°) and 2 Mn. Through its 6 O, each Mn shares edges with 6 Eu, and corners with 6 Eu.", "The relaxed crystal is itself among the listed phases, one built by analogy with a form of Ca₃WO₆.", "Its Eu has a moment of about 6 μB, which marks it as trivalent, or nearly so. The real trivalent ion has no moment in its ground state, since its orbital moment, which is left out here, cancels its spin. r²SCAN+U also puts its one empty majority-spin 4f level at or just above the Fermi level, which closes any real gap or makes it far too narrow.", "The magnetic order is undecided, since the lowest states are too close to rank with confidence.", "The Mn ions lie on a symmetry axis and, by a rough count from the net moment, may have their d level partly filled. Uniform strains that split it led to no clearly lower state, but no run started from a Jahn–Teller distortion that alternates from ion to ion. So r²SCAN+U could have missed a gap that needs such a distortion, or an order of the orbitals or charges.", "Occupations of the d shells' natural orbitals, out of 1 for each spin, with U = 1.7 eV on Mn: Mn1, majority 0.99 × 3, 0.47 × 2 and minority 0.33 × 2, 0.14 × 2, 0.12; Mn2, majority 0.99 × 3, 0.54 × 2 and minority 0.29 × 2, 0.10 × 3.", "The electrons with a U may settle in several states, and this is the lowest that a search found in this cell.", "Any gap is under 0.05 eV, as the valence and conduction bands touch or nearly do. r²SCAN puts europium's filled 4f states too high, which often closes a gap, and then makes its magnetic order unreliable. In that functional the crystal's electrons nearly fill whole bands, so the real one may well be a semiconductor."]}, "run_times": {"relaxation_and_ground_state": ["The learned potential PET-OMat, first guess at the structure, which DFT may not use (20 atoms): 11 s on 4 vCPUs (AMD EPYC).", "r²SCAN+U single point, 12 runs (20 atoms, spin-polarised): from 17 s (3×3×3 k-mesh, light settings) to 2.0 min (54 k-points) on 4 vCPUs (Intel Xeon), summing to 12 min.", "r²SCAN+U single point, 42 runs (spin-polarised): from 9 s (20 atoms, 108 k-points, light settings) to 3.5 min (40 atoms, 54 k-points, light settings) on 16 vCPUs, summing to 35 min.", "r²SCAN+U search for the lowest filling of the orbitals, 2 runs (20 atoms, 3×3×3 k-mesh, spin-polarised, light settings): 76 s to 8.1 min each on 4 vCPUs (Intel Xeon).", "r²SCAN+U relaxation, 2 runs (20 atoms, 128 k-points, spin-polarised): 35 s (5 steps) and 35 s (4 steps) on 16 vCPUs.", "r²SCAN+U single point with band energies, 2 runs (20 atoms, 324 k-points, spin-polarised): 78 s (bands at 28 k-points) and 79 s (bands at 148 k-points) on 16 vCPUs (Intel Xeon).", "Together these used 12 vCPU-hours."]}}